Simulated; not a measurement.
{"formula": "TiBe12", "space_group": "I4/mmm", "property": "relaxed structure and ground state", "method": {"name": "r²SCANh", "program": "dft", "in_general": "The crystal is relaxed with density functional theory in a plane-wave PAW code, using r²SCANh, a hybrid of r²SCAN with a tenth of exact exchange, with spin. DFT starts from a learned potential's guess (PET-MAD or PET-OMat) where that lies near the starting structure, and from the starting structure too where the guess goes far. A few collinear magnetic orders are tried wherever a moment survives, and the relaxation keeps the starting symmetry unless such an order lowers it. All this is at 0 K, for perfectly ordered crystals, without zero-point energy, spin–orbit coupling, a Hubbard U or long-range dispersion forces. Here r²SCAN relaxes each crystal first and searches its magnetic orders. r²SCANh then relaxes it again on a coarser k-mesh, and its energy is corrected to the usual mesh by the change that r²SCAN shows between the two. That leaves an error of about 2 meV per atom in an insulator, and up to 20 in a metal. Where both functionals give a crystal no moments and a gap of over 0.15 eV, and r²SCAN shows that the coarser mesh displaces its structure, that is corrected in the same way."}, "notes": ["r²SCANh began from r²SCAN's result, and ran on a coarser k-mesh. Its energy is corrected to the usual mesh by the change that r²SCAN shows between the two, which in a metal leaves it uncertain by 5 to 20 meV per atom."], "structure": {"cell": {"a": 7.327, "c": 4.131}, "sites": [["Ti", "2a", 0, 0, 0], ["Be", "8f", 0.25, 0.25, 0.25], ["Be", "8i", 0.3512, 0, 0], ["Be", "8j", 0.2832, 0.5, 0]], "relaxed_in": "r²SCANh", "starting_structure": "a calculated one from the Materials Project", "before_relaxation": {"space_group": "I4/mmm", "cell": {"a": 7.325, "c": 4.164}, "sites": [["Ti", "2a", 0, 0, 0], ["Be", "8f", 0.25, 0.25, 0.25], ["Be", "8i", 0.3508, 0, 0], ["Be", "8j", 0.2829, 0.5, 0]]}}, "values": {"volume_Å3_per_atom": 8.53, "density_g_per_cm3": 2.34, "band_gap_eV": 0.0, "magnetic_order": "none"}, "notes_on_the_results": {"notes": ["Relaxed TiBe₁₂: space group I4/mmm, 13 atoms in the primitive cell, 8.53 Å³ per atom, 2.34 g/cm³", "Neighbours: Ti has 20 Be (4 at 2.57, 8 at 2.61 and 8 at 2.79 Å). Be1 has 10 Be (2 at 2.07, 4 at 2.12 and 4 at 2.23 Å) and 2 Ti at 2.79 Å [icosahedron]. Be2 has 13 Be at 2.18 to 2.58 Å and 1 Ti at 2.57 Å. Be3 has 10 Be at 2.12 to 2.34 Å and 2 Ti at 2.61 Å [distorted icosahedron].", "Formation energy: −0.158 eV per atom, from hcp Ti (space group P6_3/mmc) and hcp Be (space group P6_3/mmc).", "Magnetism: no moments. No lower state with moments came from a search in r²SCAN, or from a start with high spins in r²SCANh.", "r²SCAN had relaxed the crystal to 8.56 Å³ per atom.", "Band gap (r²SCANh): none, so it is a metal."]}, "run_times": {"this_calculation": ["r²SCAN single point, 8 runs (13 atoms): from 5 s (768 k-points) to 15 s (6×6×6 k-mesh) on 4 vCPUs, summing to 76 s.", "r²SCAN single point, 3 runs (26 atoms, spin-polarised, light settings): from 5 s (160 k-points) to 10 s (180 k-points) on 16 vCPUs (AMD EPYC), summing to 22 s.", "r²SCAN relaxation, 2 runs (13 atoms, 6 steps): 6 s (360 k-points) and 8 s (768 k-points) on 16 vCPUs (AMD EPYC).", "r²SCANh single point, 3 runs (13 atoms, 6×6×6 k-mesh): from 26 s to 63 s (spin-polarised) on 16 vCPUs (AMD EPYC), summing to 2.4 min.", "r²SCANh relaxation (13 atoms, 6×6×6 k-mesh, 4 steps): 60 s on 16 vCPUs (AMD EPYC).", "Together these used 68 vCPU-minutes."]}}